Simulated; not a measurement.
{"formula": "Ag3ReBr6Cl2", "space_group": "C2/m", "property": "orbital make-up of the electronic states", "method": {"name": "r²SCAN+rVV10, with Löwdin's projections of the states", "program": "our DFT code", "known_error": "In our tests on 61 crystals, our DFT code and VASP agreed within 0.05 eV on a centre and 1 point on a share nine times in ten, but another choice of orbitals often changes a share by 10 to 60% of itself, and typically moves a centre by 0.1 eV, or by 0.3 for an early metal's d and 0.7 for a metal's p."}, "notes": ["Our DFT code projects the states on free atoms' orbitals, made orthogonal by Löwdin's method, and our own script averages over energy, so counts and shares are approximate.", "A shell's centre is the mean energy of the middle 80% of its filled states, over all its element's atoms, and its marks are the means around their 10% and 90% points. Its count includes its share of the bonds, so a formally empty shell has one too.", "Energies are from the Fermi level, and states are counted down to −12 eV, or −17 for Br 4p and Cl 3p. A shell may have gaps between its marks, so its centre is a mean and needn't be a level. Weight in a distant band can pull a mark far out, and the centre too.", "Densities of states are of both spins, and are converged to about 5%, except beside narrow peaks and in dips. Those at the Fermi level are averaged over about 0.1 eV, so beside a steep edge they take in its tail.", "The rest of the states lies in shells that aren't named, such as most elements' outer s, or in no orbital, as between the atoms. Most metals' empty p shells aren't projected on, so their neighbours' counts and shares take in part of that weight.", "These states are calculated without spin–orbit coupling, which would split Br 4p and Re 5d.", "The remaining notes are on the crystal's structure and ground state.", "Without a U, r²SCAN+rVV10 can turn an insulating oxide or halide with moments into a metal.", "The magnetic orders were compared without spin–orbit coupling, which is strong on Re, and can change which is lowest.", "r²SCAN+rVV10 can give a metal moments that are too large, or that the real one lacks, and can choose the wrong order."], "values": {"filled_shells": {"Ag 4d": {"electrons_per_atom": 9.8, "centre_eV": -2.78, "lower_mark_eV": -4.3, "upper_mark_eV": -1.2}, "Re 5d": {"electrons_per_atom": 5.2, "centre_eV": -3.26, "lower_mark_eV": -4.9, "upper_mark_eV": -0.5}, "Br 4p": {"electrons_per_atom": 5.3, "centre_eV": -2.85, "lower_mark_eV": -4.9, "upper_mark_eV": -0.8}, "Cl 3p": {"electrons_per_atom": 5.5, "centre_eV": -3.16, "lower_mark_eV": -5.1, "upper_mark_eV": -1.0}}, "states_at_the_fermi_level_per_eV_per_atom": 0.38, "mean_states_per_eV_per_atom_in_ranges_from_the_fermi_level": {"−1.5 to 0 eV": 0.84, "−0.3 to 0 eV": 0.42, "0 to 0.3 eV": 0.26, "0 to 1.5 eV": 0.2}, "shares_at_the_fermi_level_percent": {"Br 4p": 34, "Ag 4d": 28, "Cl 3p": 22, "Re 5d": 14, "the rest": 2}, "states_at_the_fermi_level_per_eV_per_atom_of_its_element": {"Ag 4d": 0.42, "Re 5d": 0.65, "Br 4p": 0.25, "Cl 3p": 0.5}}, "structure": {"cell": {"a": 14.225, "b": 7.409, "c": 6.184, "beta": 103.42}, "sites": [["Ag", "2a", 0, 0, 0], ["Ag", "4f", 0.25, 0.25, 0.5], ["Re", "2d", 0, 0.5, 0.5], ["Br", "4i", 0.3856, 0, 0.7497], ["Br", "8j", 0.0962, 0.2584, 0.7374], ["Cl", "4i", 0.165, 0, 0.2552]], "relaxed_in": "r²SCAN+rVV10", "starting_structure": "a calculated one from the Alexandria database"}, "ground_state": {"method": "r²SCAN+rVV10", "program": "our DFT code", "energy_above_hull_meV_per_atom": 40, "magnetic_order": "ferromagnetic"}, "notes_on_the_results": {"notes": ["Within 1.5 eV of the Fermi level the density of states, per eV and atom and averaged over about 0.1 eV, is highest (1.18) at the lower end of that range. Unaveraged, it is under 0.002, as in a gap or a very light band, from about +0.47 to +0.92 eV.", "The remaining notes are on the crystal's structure and ground state.", "The ground state's Fermi level lies about 0.5 eV below a gap of about 0.5 eV, with 1 hole between them for every 12 atoms."]}, "run_times": {"this_property": ["Our DFT code, r²SCAN+rVV10 single point with density of states (12 atoms, 6×6×6 k-mesh, 1,100-point k-mesh for the density of states, spin-polarised): 2.8 min on 16 vCPUs (Intel Xeon)."]}}